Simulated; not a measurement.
{"property": "XPS core-level shifts at a defect", "host": "4H-SiC", "formula": "SiC", "space_group": "P6_3mc", "defect": "P on a site of Si next to an interstitial O", "symbol": "P_Si–O_i(+1)", "charge": 1, "series": ["Core-level shifts of P in 4H-SiC", "Core-level shifts of O in 4H-SiC", "Core-level shifts of the host's atoms around a guest on a site of Si next to an interstitial O in 4H-SiC"], "method": "Every value is calculated by DFT, and not measured, in the plane-wave PAW program VASP 6.6.1. The cell has 160 sites, on a lattice from r²SCAN in our DFT code, with one mean-value k-point, a cutoff of 410 eV and the PAW files C, O, P_GW and Si_GW. The start is the lowest state of this charge in an earlier search of many sites, shapes and spins, in r²SCAN and HSE06. Its relaxation is in the meta-GGA r²SCAN, as a closed shell. That state's bonds, charges and core levels are used to choose at most three atoms, within 5.5 Å of the defect. On that structure, r²SCAN, the screened hybrid HSE06 and the GGA PBEsol give each one's binding energy as the difference of two total energies (ΔSCF), without and with a whole core hole. Its electron leaves the cell, the valence electrons relax, and the atoms and the other core electrons are held. The hole has no spin, and there is no spin–orbit coupling. Such an energy holds a constant of the PAW file, so only its shift is given, from a reference in the same supercell. Our own code aligns each cell with the perfect one by its far atoms' core levels, and takes out the potential of a charged defect's images, as Kumagai and Oba's point charges (Phys. Rev. B 89, 195205) in the crystal's calculated static permittivity. Bader charges are from critic2, with the smooth valence density summed in the whole density's basins, so they can differ from all-electron ones. The warm-ups start from neutral atoms' density, which in a charged cell draws a harmless warning from VASP's mixer (BRMIX).", "definitions": "A positive shift is to a higher binding energy. It's that between two peaks of one sample, with one Fermi level, in the limit of few defects. A defect that moves the Fermi level also moves all the peaks together, which isn't counted. A charged defect's own potential is counted, with no screening by free carriers or by a nearby defect of the other sign. The initial-state part is from the Kohn–Sham core level in the ground state, and the screening part is the rest, which is negative where the electrons screen the hole better than at the reference. The final state is the one that an SCF with a closed shell reached, and there are no satellites, widths or intensities. Few atoms lie beside a dilute defect, so a shift doesn't show that its peak could be seen. A small v is a vacancy.", "lab_check": "This method missed its lab check, whose mark was a mean miss of 25%. On 36 shifts of a host's atom with one or two known bonds changed, r²SCAN's mean miss was 0.63 eV, or 56% of the measured shifts' mean size (59% in HSE06 and 52% in PBEsol). Of the 34 that were measured at 0.3 eV or more, it gave 33 the right sign and 1 almost no shift, but it gave the smaller shift of Si–H in silicon the wrong sign. All are lines of O, C, Si, Ge or As, so no metal's line was checked, and none was measured at a lone defect in a bulk crystal. They are of the same bond at a surface, at an interface or in a film, where its strain, screening and charge differ. Our shift was too large in 13 of the 14 where our defect was charged (mostly O–H), and too small in 15 of the 22 where it was neutral. On 6 shifts between two forms of a guest, mostly in heavily doped or implanted samples, r²SCAN's mean miss was 2.55 eV (89%), with every sign right. Most of that miss is from two shifts in SiO₂ between forms of opposite charge, which it made about 2.5 times too large.", "known_error": "In our tests in r²SCAN, a cell about twice as large moved 35 shifts at 16 charged defects by a mean 0.02 eV (1.5% of their mean size) and at most 0.08, and 12 shifts at 6 neutral ones by a mean 0.04 eV (6%) and at most 0.15, at a deep defect in silicon. A cutoff of 600 eV with harder PAW files for the light elements moved 20 shifts by a mean 0.01 eV (0.7%). Like atoms' core levels in the perfect cells differ by up to 0.04 eV, and mostly by under 0.01, so a shift of under 0.1 eV means little. Searching 61 defects again, with three times the random moves, found a lower state at 7 of their 183 stable charges (4%).", "notes": ["In our tests on a few gas molecules, the frozen core of this PAW file for P made P 2p shifts about 8% larger than all-electron ΔSCF's in PySCF."], "lines": [{"line": "P 2p", "atom": "P1", "which": "the defect's own P", "neighbours_in_r²SCAN": "4 C at 1.78 to 1.82 Å", "Bader_charge_in_r²SCAN_e": 2.42, "against": "the line of P_Si(+1) in the same crystal", "shift_eV": {"r²SCAN": -0.19, "HSE06": -0.18, "PBEsol": -0.18}, "agreement_between_methods": "The three methods agree on the sign. They span 0.01 eV, or 5% of their mean size.", "parts_in_r²SCAN_eV": {"initial_state": -0.21, "screening": 0.02}, "alignment_and_images_included_in_r²SCAN_eV": 0.04, "reference_sites_in_r²SCAN": [{"neighbours": "4 C at 1.82 Å", "Bader_charge_e": 2.33}]}, {"line": "O 1s", "atom": "O2", "which": "the defect's own O", "neighbours_in_r²SCAN": "1 C at 1.40 Å and 2 Si at 1.61 to 2.01 Å", "Bader_charge_in_r²SCAN_e": -1.47, "against": "the line of O_C(+2) in the same crystal", "shift_eV": {"r²SCAN": -1.57, "HSE06": -1.57, "PBEsol": -1.36}, "agreement_between_methods": "The three methods agree on the sign. They span 0.21 eV, or 14% of their mean size.", "parts_in_r²SCAN_eV": {"initial_state": -2.43, "screening": 0.86}, "alignment_and_images_included_in_r²SCAN_eV": -0.29, "reference_sites_in_r²SCAN": [{"neighbours": "4 Si at 2.00 to 2.02 Å", "Bader_charge_e": -1.66}]}, {"line": "C 1s", "atom": "C3", "which": "the C whose bonds the defect changes most, or one of several such, which is on or near a site of its own, 1.4 Å from the nearest part of the defect", "neighbours_in_r²SCAN": "1 O at 1.40 Å, 1 P at 1.78 Å and 2 Si at 1.87 to 1.91 Å", "Bader_charge_in_r²SCAN_e": -1.31, "against": "the line of C on the same kind of site in the perfect crystal", "shift_eV": {"r²SCAN": 2.2, "HSE06": 2.19, "PBEsol": 2.11}, "shift_from_the_mean_line_of_all_its_sites_eV": {"r²SCAN": 2.17, "HSE06": 2.17, "PBEsol": 2.08}, "agreement_between_methods": "The three methods agree on the sign. They span 0.09 eV, or 4% of their mean size.", "parts_in_r²SCAN_eV": {"initial_state": 2.02, "screening": 0.18}, "alignment_and_images_included_in_r²SCAN_eV": 0.38, "reference_sites_in_r²SCAN": [{"is_this_atom's": true, "share": 0.5, "neighbours": "4 Si at 1.88 to 1.90 Å", "Bader_charge_e": -2.73, "shift_from_the_mean_eV": -0.03}, {"share": 0.5, "neighbours": "4 Si at 1.89 Å", "Bader_charge_e": -2.73, "shift_from_the_mean_eV": 0.03}]}], "structure_in_r²SCAN": {"shape": "One P lies on a 4-fold site of Si, with 4 C at 1.78 to 1.82 Å. One O lies 0.95 Å from a 4-fold site of C, with 1 C at 1.40 Å and 2 Si at 1.61 to 2.01 Å. Those two atoms are 2.60 Å apart. Of the host's other atoms, these have drawn apart: Si–C from 1.90 to 2.80 Å. The site of Si that holds P is of kind 1 of 2, which has 4 C at 1.88 to 1.89 Å in the perfect crystal. The site of C that holds C and O is of kind 1 of 2, which has 4 Si at 1.88 to 1.90 Å in the perfect crystal.", "largest_force_eV_per_Å": 0.03, "triplet_above_the_closed_shell_at_this_structure_and_k_point_eV": 2.96, "nearest_and_most_shifted_atoms": {"columns": "atom, x, y and z (Å from the defect's middle), Bader charge (e), and initial-state shift (eV; C 1s, O 1s, P 2p and Si 2p) from its own site in the perfect crystal, or for one of the defect's own atoms from its reference", "rows": ["P1 -1.010 0.286 0.770 +2.42 -0.21", "O2 1.010 -0.286 -0.770 -1.47 -2.43", "C3 0.500 -0.611 0.492 -1.31 +2.02", "Si4 0.647 -0.597 -2.303 +2.85 +0.47", "C5 -0.973 0.280 2.563 -2.52 +1.11", "C6 -2.432 -0.584 0.049 -2.47 +1.25", "C7 -0.936 1.958 0.049 -2.44 +1.33", "Si8 2.164 0.295 0.766 +2.79 +0.63", "C9 2.218 0.308 -2.695 -2.71 -0.03", "Si10 0.572 -2.465 0.763 +2.75 +0.32", "C11 2.149 2.028 0.030 -2.70 +0.39", "C12 -0.953 0.269 -2.599 -2.75 +0.38", "C13 3.651 -0.606 0.029 -2.69 +0.41", "Si14 2.154 2.024 -1.895 +2.72 +0.35", "C15 0.600 -2.413 -2.578 -2.75 +0.36", "Si16 3.670 -0.604 -1.897 +2.72 +0.32", "Si17 -2.490 2.929 0.649 +2.73 +0.53", "Si18 -2.453 -0.614 -1.899 +2.72 +0.59", "Si19 -0.928 2.011 -1.893 +2.72 +0.57"]}, "references": {"O_C(+2)": "One O lies on a 4-fold site of C, with 4 Si at 2.00 to 2.02 Å. The site of C that holds O is of kind 1 of 2, which has 4 Si at 1.88 to 1.90 Å in the perfect crystal.", "P_Si(+1)": "One P lies on a 4-fold site of Si, with 4 C at 1.82 Å. The site of Si that holds P is of kind 1 of 2, which has 4 C at 1.88 to 1.89 Å in the perfect crystal."}, "primitive_cell_Å": ["3.0779 0.0000 0.0000", "-1.5390 2.6655 0.0000", "0.0000 0.0000 10.0772"], "supercell_matrix": [[0, 4, 0], [2, -1, -1], [-5, -2, 0]], "nearest_image_Å": 12.3}, "run_times": ["r²SCAN relaxation in VASP, with core levels and a triplet's single point, 3 runs (160 to 161 atoms): 224 to 726 s each on 16 vCPUs (AMD EPYC, Intel Xeon).", "r²SCAN relaxation of the perfect cell in VASP, with core levels and Bader charges (160 atoms): 369 s on 16 vCPUs (AMD EPYC).", "r²SCAN single point in VASP, and its Bader charges in critic2, 4 runs (160 to 161 atoms): 155 to 310 s each on 16 vCPUs (AMD EPYC).", "r²SCAN single points without a core hole and with each, in VASP, from a semilocal warm-up, 4 runs (160 to 161 atoms): 296 to 809 s each on 16 vCPUs (AMD EPYC).", "HSE06 single point without a core hole, in VASP, from a semilocal warm-up, 4 runs (160 to 161 atoms): 537 to 713 s each on 16 vCPUs (AMD EPYC).", "HSE06 single point with a core hole, in VASP, from a semilocal warm-up, 7 runs (160 to 161 atoms): 548 to 818 s each on 16 vCPUs (AMD EPYC).", "PBEsol single points without a core hole and with each, in VASP, from a semilocal warm-up, 4 runs (160 to 161 atoms): 113 to 277 s each on 16 vCPUs (AMD EPYC).", "PBEsol single point without a core hole, in VASP, from a semilocal warm-up (160 atoms): 72 s on 16 vCPUs (AMD EPYC)."]}